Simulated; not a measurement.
{"formula": "NaTlTeCl6", "space_group": "P-31c", "property": "refractive index and optical absorption", "method": {"name": "r²SCAN+rVV10 by independent particles, moved to HSE06's gap, without excitons, local fields, phonons or spin–orbit coupling", "program": "dft", "known_error": "In our tests on 54 crystals with direct gaps over 1.2 eV, it missed the refractive index measured below the gap by 3% on average, while Abbe numbers were about a quarter too high, and absorption near the edge was often only half the measured."}, "notes": ["If p, d or f levels of Tl and Te form a band edge, spin–orbit coupling mixes them, which can shrink the spread between polarisations.", "The onsets share the error of HSE06's gap. In our tests on ten halides of Tl or Pb, HSE06 without spin–orbit coupling missed the measured gap by 0.3 eV on average, either way.", "In our tests on five halides of Tl or Pb, HSE06's gap with the coupling was 0.4 to 1.0 eV narrower than the measured one.", "The remaining notes are on the crystal's structure and ground state.", "Without spin–orbit coupling, the gap in r²SCAN+rVV10 of a halide of Tl or Pb is typically about 10% too narrow.", "With spin–orbit coupling a gap in r²SCAN+rVV10 is usually too narrow, so it needn't be nearer the real one than the gap without."], "caution": "Some of these results are doubtful; see the notes after them.", "values": {"refractive_index_at_long_wavelengths": 2.04, "electronic_permittivity": 4.18, "refractive_index_at_589_nm": 2.18, "refractive_index_at_589_nm_by_polarisation": {"across c": 2.17, "along c": 2.19}, "birefringence_at_long_wavelengths": 0.017, "birefringence_at_589_nm": 0.023, "abbe_number": 9.3, "onset_of_direct_absorption_at_1_per_μm_eV": 3.1, "onset_above_band_gap_eV": 0.02, "onset_of_direct_absorption_at_10_per_μm_eV": 3.46, "direct_absorption_at_589_nm_per_μm": 0, "efficiency_of_an_ideal_solar_cell_0.5_μm_thick_by_direct_absorption_percent": 3.4}, "structure": {"cell": {"a": 6.971, "c": 13.069}, "sites": [["Na", "2c", "1/3", "2/3", 0.25], ["Tl", "2b", 0, 0, 0], ["Te", "2d", "2/3", "1/3", 0.25], ["Cl", "12i", 0.0235, 0.381, 0.6362]], "relaxed_in": "r²SCAN+rVV10", "starting_structure": "a calculated one from the Alexandria database"}, "ground_state": {"method": "r²SCAN+rVV10", "program": "dft", "energy_above_hull_meV_per_atom": 37, "magnetic_order": "none"}, "notes_on_the_results": {"notes": ["Every transition is moved up by 0.46 eV, which makes the least direct gap 3.09 eV, as in HSE06. That is also its band gap.", "The transition across r²SCAN+rVV10's least direct gap, at Γ, is allowed: its Kane energy 2|p|²/m is 2.01 eV, as a mean over polarisations (3.0 across c and 0.00 along c). That is summed over the 2 transitions within about 0.03 eV of the lowest. Another strong transition lies only 0.13 eV higher, and isn't counted.", "Some polarisation reaches 1 per μm at 3.09 eV, and at 3.20 eV all of them do, a spread of 0.11 eV. By axis, it is first reached at 3.09 eV across c and 3.20 eV along c.", "Up to 10 eV, the mean ε₂, smoothed by 0.1 eV, has peaks of 6.5 at 4.0 eV, 8.5 at 5.9 eV and 2.2 at 7.8 eV.", "Sunlight (AM1.5G) offers 1.4 mA/cm² above the band gap of 3.09 eV, of which a film 500 nm thick on a mirror, with no reflection at its front, absorbs 1.3. With only the radiative loss of a perfect absorber with that gap, a film's efficiency would be 3.4%.", "Spin–orbit coupling, which is left out, narrows the least direct gap by 0.48 eV, and may move the onsets by as much. The Abbe number would be lower, with the edge so near to blue light. A solar cell's efficiency could be far from this one."]}, "run_times": {"this_property": ["HSE06 single point with band energies (18 atoms, 32 k-points, bands at 1 k-point): 37 s on 16 vCPUs (Intel Xeon).", "r²SCAN+rVV10 single point with independent-particle optics (18 atoms, 48 k-points, 176 bands, k·p interpolation between the k-points): 99 s on 4 vCPUs (Intel Xeon).", "r²SCAN+rVV10 single point with independent-particle optics (18 atoms, 48 k-points, 1 k-point for the optics, 40 empty bands): 47 s on 4 vCPUs (Intel Xeon).", "Together these used 20 vCPU-minutes."]}}